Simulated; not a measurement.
{"formula": "Ca4Ti3O10", "space_group": "I4/mmm", "property": "relaxed structure and formation energy", "method": {"name": "r²SCAN", "program": "dft", "known_error": "On oxides and halides in our tests, it missed measured formation enthalpies by 0.07 eV per atom and volumes by 1% on average. Its competing phases and elements may have used any of our builds. Put on one zero, their energies agreed within 0.13 meV per atom in nine of ten, but about one magnetic run in fifty ended in another state."}, "notes": ["The hull is built from a list of measured and predicted phases of these elements, in the same method. Most of those were relaxed by a learned potential and then loosely by DFT, which in a few left the potential's cell as it was.", "In our tests the cohesive energies of 22 transition metals missed by 0.4 eV per atom on average, and a compound carries its elements' errors in proportion.", "A label such as Ca1 counts that element's sites, in the structure's order.", "The formation energy is relative to fcc Ca, ω-Ti (lower in r²SCAN than its usual form) and O₂ molecules.", "The gap in r²SCAN is typically 20 to 30% too narrow, by our tests."], "caution": "Some of these results are doubtful; see the notes after them.", "structure": {"cell": {"a": 3.847, "c": 27.157}, "sites": [["Ca", "4e", 0, 0, 0.2968], ["Ca", "4e", 0, 0, 0.4309], ["Ti", "2a", 0, 0, 0], ["Ti", "4e", 0, 0, 0.1435], ["O", "4c", 0, 0.5, 0], ["O", "4e", 0, 0, 0.0709], ["O", "4e", 0, 0, 0.2141], ["O", "8g", 0, 0.5, 0.1418]], "relaxed_in": "r²SCAN", "before_relaxation": {"source": "a calculated one from the Open Quantum Materials Database", "space_group": "I4/mmm", "cell": {"a": 3.858, "c": 27.163}, "sites": [["Ca", "4e", 0, 0, 0.2971], ["Ca", "4e", 0, 0, 0.4312], ["Ti", "2a", 0, 0, 0], ["Ti", "4e", 0, 0, 0.1439], ["O", "4c", 0, 0.5, 0], ["O", "4e", 0, 0, 0.0711], ["O", "4e", 0, 0, 0.2148], ["O", "8g", 0, 0.5, 0.142]]}}, "values": {"formation_energy_eV_per_atom": -3.371, "energy_above_hull_meV_per_atom": 51, "cohesive_energy_eV_per_atom": 6.36, "band_gap_eV": 2.29, "gap_is_direct": false, "least_direct_gap_eV": 2.73, "density_g_per_cm3": 3.83, "volume_Å3_per_atom": 11.82, "magnetic_order": "none", "dimensions_of_bonding": 3, "is_polar": false, "nearest_neighbours_Å": {"Ti–O": 1.92, "Ca–O": 2.25}, "neighbours": {"Ca1": "9 O (1 at 2.25, 4 at 2.55 and 4 at 2.74 Å)", "Ca2": "12 O (4 at 2.69, 4 at 2.72 and 4 at 2.76 Å) [CaO₁₂ cuboctahedron]", "Ti1 and Ti2": "6 O at 1.92 to 1.97 Å [TiO₆ octahedron]", "O1, O2 and O4": "2 Ti at 1.92 to 1.97 Å (177 to 180° apart) and 4 Ca at 2.55 to 2.76 Å", "O3": "1 Ti at 1.92 Å and 5 Ca (1 at 2.25 and 4 at 2.74 Å)"}, "shortest_distances_of_other_pairs_Å": {"Ca–Ti": 3.17, "Ca–Ca": 3.64, "Ti–Ti": 3.85}, "lowest_mixture_of_other_formulas": [{"formula": "CaTiO3", "space_group": "Pnma", "share_of_atoms": 0.588, "formation_energy_eV_per_atom": -3.447, "structure_is_from": "the Materials Project"}, {"formula": "Ca2TiO4", "space_group": "Pnma", "share_of_atoms": 0.412, "formation_energy_eV_per_atom": -3.386, "structure_is_by_analogy": true}], "energy_above_that_mixture_meV_per_atom": 51}, "measured": ["Measured on Ca4Ti3O10 (Pbca): formation enthalpy -5671.7 kJ/mol (298 K).", "Measured on Ca4Ti3O10 (Pbca): formation enthalpy -5671.7 kJ/mol, or -3.4578 eV/atom (298 K).", "Measured on Ca4Ti3O10 (orthorhombic, Pbca): formation enthalpy -5671.8 kJ/mol (298 K)."], "notes_on_the_results": {"notes": ["A learned potential took the relaxation's first steps, and DFT finished it. Its relaxation looked for no distortion of lower symmetry, except any that an order of spins or orbitals brings. A separate calculation of its harmonic phonons, in the same method, gave an imaginary mode. That may mean that the crystal would distort at 0 K. These values are for the structure as given.", "Through its 9 O, Ca1 shares faces with 5 Ca and 4 Ti, edges with 4 Ca, and corners with 8 Ca and 1 Ti. Through its 12 O, Ca2 shares faces with 6 Ca and 8 Ti, and corners with 12 Ca. Through its 6 O, Ti1 shares faces with 8 Ca, and corners with 6 Ti (Ti–O–Ti 180°). Through its 6 O, Ti2 shares faces with 8 Ca, and corners with 1 Ca and 5 Ti (Ti–O–Ti 177 to 180°).", "Another structure of this formula, one from the Materials Project in space group Pbca, lies 44 meV per atom below the crystal. That structure has a formation energy of −3.415 eV per atom and 11.7 Å³ per atom, and is listed with 68 atoms in its primitive cell. On its own mesh of k-points, that structure's gap is 2.9 eV in r²SCAN. The Materials Project or the COD lists a sample in that space group.", "The relaxed crystal is itself among the listed phases, one built by analogy with a form of Sr₄Ti₃O₁₀.", "No moments survive from a start with parallel spins.", "The band gap is indirect, from the zone-boundary point k = (0.5, 0.5, 0) to Γ. The least direct gap lies at Γ. Here k is in the reciprocal axes of the conventional cell."]}, "run_times": {"relaxation_and_ground_state": ["The learned potential PET-MAD, first guess at the structure, which DFT may not use (17 atoms): 14 s on 4 vCPUs (AMD EPYC).", "r²SCAN single point, 2 runs (17 atoms): 12 s (49 k-points, spin-polarised) and 14 s (200 k-points) on 4 vCPUs (AMD EPYC).", "r²SCAN relaxation (17 atoms, 49 k-points, 5 steps): 15 s on 4 vCPUs (AMD EPYC).", "r²SCAN single point with band energies, 2 runs (17 atoms, 49 k-points): 9 s (bands at 7 k-points) and 18 s (bands at 44 k-points) on 4 vCPUs (AMD EPYC).", "Together these used 5.5 vCPU-minutes."]}}